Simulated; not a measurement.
{"formula": "C2H13NO12Se2U", "space_group": "P-1", "property": "refractive index and optical absorption", "method": {"name": "r²SCAN+rVV10 by independent particles, moved to HSE06's gap, without excitons, local fields, phonons or spin–orbit coupling", "program": "dft", "known_error": "In our tests on 54 crystals with direct gaps over 1.2 eV, it missed the refractive index measured below the gap by 3% on average, while Abbe numbers were about a quarter too high, and absorption near the edge was often only half the measured."}, "notes": ["The onsets share the error of HSE06's gap.", "Coordinates of k are in the reciprocal axes of the conventional cell.", "The remaining notes are on the crystal's structure and ground state.", "Where empty 5f levels set the gap, that in r²SCAN+rVV10 can be far narrower than a hybrid functional's, and we haven't tested it against measurement.", "With spin–orbit coupling a gap in r²SCAN+rVV10 is usually too narrow, so it needn't be nearer the real one than the gap without."], "caution": "Some of these results are doubtful; see the notes after them.", "structure": {"cell": {"a": 7.077, "b": 7.424, "c": 12.287, "alpha": 82.22, "beta": 87.3, "gamma": 80.38}, "sites": [["N", "2i", 0.2088, 0.3755, 0.3887], ["H", "2i", 0.0978, 0.3327, 0.9438], ["H", "2i", 0.0857, 0.3187, 0.4033], ["H", "2i", 0.1564, 0.4556, 0.2221], ["H", "2i", 0.1786, 0.5041, 0.4145], ["H", "2i", 0.1932, 0.5142, 0.9633], ["H", "2i", 0.3125, 0.2439, 0.2534], ["H", "2i", 0.3348, 0.3111, 0.9581], ["H", "2i", 0.3136, 0.2997, 0.4396], ["H", "2i", 0.4094, 0.6278, 0.2679], ["H", "2i", 0.4984, 0.4806, 0.1688], ["H", "2i", 0.4337, 0.5814, 0.6937], ["H", "2i", 0.5116, 0.0397, 0.7914], ["H", "2i", 0.4583, 0.0889, 0.6664], ["U", "2i", 0.0686, 1.0259, 0.7462], ["C", "2i", 0.2763, 0.385, 0.2717], ["C", "2i", 0.4473, 0.484, 0.2536], ["O", "2i", 0.0406, 0.2698, 0.7212], ["O", "2i", 0.1913, -0.0259, 0.3614], ["O", "2i", 0.0942, 0.7822, 0.7736], ["O", "2i", 0.1495, 0.6775, 0.5133], ["O", "2i", 0.141, 0.6762, 0.0272], ["O", "2i", 0.2369, 0.9321, 0.1399], ["O", "2i", 0.1698, 0.0215, 0.9268], ["O", "2i", 0.213, 0.3938, 0.9288], ["O", "2i", 0.1977, 1.0047, 0.5707], ["O", "2i", 0.4179, 0.0298, 0.7382], ["O", "2i", 0.4905, 0.7978, 0.4693], ["O", "2i", 0.4842, 0.7868, -0.0146], ["Se", "2i", 0.2589, 0.8539, 0.482], ["Se", "2i", 0.2607, 0.8508, 0.0208]], "relaxed_in": "r²SCAN+rVV10", "starting_structure": "a measured one from the Crystallography Open Database"}, "values": {"refractive_index_at_long_wavelengths": 1.65, "electronic_permittivity": 2.74, "refractive_index_at_589_nm": 1.67, "refractive_index_at_589_nm_by_polarisation": {"along a": 1.65, "along c": 1.67, "perpendicular to the ac plane": 1.7}, "birefringence_at_long_wavelengths": 0.05, "birefringence_at_589_nm": 0.048, "abbe_number": 48, "onset_of_direct_absorption_at_1_per_μm_eV": 4.76, "onset_above_band_gap_eV": 0.02, "onset_of_direct_absorption_at_10_per_μm_eV": 5.2, "direct_absorption_at_589_nm_per_μm": 0, "efficiency_of_an_ideal_solar_cell_0.5_μm_thick_by_direct_absorption_percent": 0.0}, "ground_state": {"method": "r²SCAN+rVV10", "program": "dft", "energy_above_hull_meV_per_atom": 280, "magnetic_order": "none"}, "notes_on_the_results": {"notes": ["Every transition is moved up by 1.80 eV, which makes the least direct gap 4.75 eV, as in HSE06. That is also its band gap.", "The transition across r²SCAN+rVV10's least direct gap, at the zone-boundary point k = (0.5, 0.5, 0), is forbidden or nearly so: its Kane energy 2|p|²/m is under 0.01 eV. No transition at that point up to 3.0 eV higher has a mean Kane energy of 1 eV.", "Some polarisation reaches 1 per μm at 4.75 eV, and at 5.04 eV all of them do, a spread of 0.29 eV. The first polarisation lies at 47° from c and the last at 9° from b, 73° apart.", "Up to 12 eV, the mean ε₂, smoothed by 0.1 eV, has peaks of 0.80 at 5.5 eV, 0.61 at 6.2 eV, 2.0 at 8.5 eV and 2.1 at 9.7 eV.", "Local fields would lower the index and the absorption most for light polarised perpendicular to its chains. With an empty 5f shell, the real absorption can begin far under HSE06's gap. UO₃'s begins about 1 eV under it (Wei et al., Chem. Sci. 16, 6744, 2025), and uranyl salts absorb from 2.5 eV (Skrodzki et al., Sci. Rep. 8, 11629, 2018), though our HSE06 gives UO₂F₂ a gap of 5.0 eV. If p, d or f levels of uranium form a band edge, spin–orbit coupling mixes them, which can brighten a weak or forbidden transition, though not one that parity forbids, and can shrink the spread between polarisations. r²SCAN+rVV10 misplaces the f levels of uranium, so the transitions from or to them are unreliable.", "Spin–orbit coupling, which is left out, narrows the least direct gap by 0.26 eV, and may move the onsets by as much.", "A uranyl group also absorbs light from about 2.5 eV (Skrodzki et al., 2018, Sci. Rep. 8, 11629), by an excitation within the group, which a band gap leaves out.", "The remaining notes are on the crystal's structure and ground state.", "The crystal's relaxation moved far from the starting structure.", "Its volume ends 7% smaller and its cell's a ends 6% shorter than in the measured structure from which it began. The calculation leaves out thermal and zero-point expansion.", "The ground state's band edges weren't searched for again with spin–orbit coupling, so its gap with that may be too wide."]}, "run_times": {"this_property": ["HSE06 single point with band energies (62 atoms, 18 k-points, bands at 6 k-points): 7.4 min on 32 vCPUs (AMD EPYC).", "r²SCAN+rVV10 single point with independent-particle optics (62 atoms, 32 k-points, 8-point k-mesh for the optics, 320 bands, k·p interpolation between the k-points): 56 s on 16 vCPUs (AMD EPYC).", "r²SCAN+rVV10 single point with independent-particle optics (62 atoms, 32 k-points, 1 k-point for the optics, 111 empty bands): 67 s on 16 vCPUs (AMD EPYC).", "Together these used 4.5 vCPU-hours."]}}